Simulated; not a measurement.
{"formula": "MnPtSi", "space_group": "P-6m2", "property": "electric field gradients and quadrupole couplings", "method": {"name": "r²SCAN", "program": "dft", "known_error": "These runs use the DFT code's usual PAW data, as the ground state did."}, "notes": ["The gradients are for atoms at rest. Vzz is the tensor's principal value of largest size. A coupling is the size of eQVzz/h, for the isotope's tabulated quadrupole moment Q (Stone, IAEA, INDC(NDS)-0833, 2021).", "Spin–orbit coupling is left out, which can move the gradients at and beside Pt. In our tests it moved some heavy elements' by next to nothing, and Bi's in Bi₂Se₃ by over half.", "We haven't compared a gradient at Pt with measurement, so the known error doesn't cover it.", "The gradients are those of the magnetic state, whose order, uneven filling of the orbitals or slight distortion can give a site a gradient or an asymmetry that the structure's symmetry forbids. Where it makes a site's atoms differ, the largest is given. An NQR line leaves out the hyperfine field of that order, which would split it.", "The remaining notes are on the crystal's structure and ground state.", "r²SCAN can give a metal moments that are too large, or that the real one lacks, and can choose the wrong order.", "r²SCAN's large moments on Mn made several metals' volumes over 5% too large in our tests."], "caution": "Some of these results are doubtful; see the notes after them.", "values": {"sites": {"Mn": {"Vzz_1e21_V_per_m2": -0.36, "asymmetry": 0.0, "isotope": "55Mn", "quadrupole_coupling_size_MHz": 2.89, "highest_NQR_line_MHz": 0.866}, "Pt": {"Vzz_1e21_V_per_m2": 14.8, "asymmetry": 0.0, "Vzz_axis": "along c"}, "Si": {"Vzz_1e21_V_per_m2": 5.04, "asymmetry": 0.0}}}, "structure": {"cell": {"a": 4.134, "c": 2.952}, "sites": [["Mn", "1a", 0, 0, 0], ["Pt", "1d", "1/3", "2/3", 0.5], ["Si", "1f", "2/3", "1/3", 0.5]], "relaxed_in": "r²SCAN", "starting_structure": "a calculated one from the Alexandria database"}, "ground_state": {"method": "r²SCAN", "program": "dft", "energy_above_hull_meV_per_atom": 73, "magnetic_order": "ferromagnetic"}, "notes_on_the_results": {"notes": ["By Löwdin's projections in the DFT code, Pt's d orbitals hold 9.05 electrons, and dxy + dx²−y² − (dxz + dyz)/2 − dz² is −0.14, with z along the axis of Vzz. These counts move charge from anions to cations, so they compare only between sites with like neighbours, and to about 0.03 electron. A positive imbalance makes Vzz more positive, but uneven p orbitals, which aren't counted, often outweigh it.", "The gradient at Pt is what is left of large parts that cancel.", "At Mn and Si, a coarser mesh of k-points may change the gradient by up to a quarter, or by 0.04 × 10²¹ V/m² where it is small.", "The remaining notes are on the crystal's structure and ground state.", "The crystal lies 73 meV per atom above another structure of this formula, one built by analogy with a form of MnNiSi, in space group Pnma."]}, "run_times": {"this_property": ["r²SCAN single point with electric field gradients (3 atoms, 27,702 k-points, spin-polarised): 4.8 min on 4 vCPUs (Intel Xeon).", "r²SCAN single point with electric field gradients on a coarser k-mesh as a check (3 atoms, 11,200 k-points, spin-polarised): 2.9 min on 4 vCPUs (Intel Xeon).", "r²SCAN single point (3 atoms, 5,888 k-points, spin-polarised): 2.5 min on 4 vCPUs (Intel Xeon).", "Together these used 41 vCPU-minutes."]}}